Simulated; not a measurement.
{"formula": "Rb3AgCu2F9", "space_group": "P-1", "property": "magnetic ordering temperature, exchange couplings and magnons", "method": {"name": "r²SCAN+U (U = 3 eV on Cu) fit to collinear orders' energies, with a classical Monte Carlo", "program": "The DFT code and UppASD 6.0.2", "known_error": "Our tests had too few crystals with such spins to give its error."}, "notes": ["The couplings are from the energies of collinear orders, with the relaxed crystal held. 24 runs were made, in cells of up to 60 atoms. The k-meshes have 24 to 48 points.", "The Curie–Weiss temperature is much rougher than an ordering temperature, and can have the wrong sign where couplings compete.", "With the same couplings, quantum spins S would have mean-field and Curie–Weiss temperatures (S + 1)/S times as large as these classical ones.", "With a U the couplings and magnons may still be too strong. Classical spins order too low, which can hide that in the temperature.", "The remaining notes are on the crystal's structure and ground state.", "r²SCAN+U can choose the wrong magnetic order, or give one to a crystal that really has none.", "Where Cu is beyond divalent, the gap and the moments can be false: r²SCAN with a U gave both to LaCuO₃, whose films are paramagnetic metals (Wang et al., arXiv:2504.07369, 2025).", "With a U, an order of the d orbitals can distort a crystal far more than it really does."], "caution": "Some of these results are doubtful; see the notes after them.", "values": {"neel_temperature_K": null}, "structure": {"cell": {"a": 5.847, "b": 5.929, "c": 7.289, "alpha": 88.79, "beta": 89.39, "gamma": 60.69}, "sites": [["Rb", "1a", 0, 0, 0], ["Rb", "2i", 0.3455, 0.3252, 0.6658], ["Ag", "1b", 0, 0, 0.5], ["Cu", "2i", 0.3203, 0.3412, 0.154], ["F", "1c", 0, 0.5, 0], ["F", "1d", 0.5, 0, 0], ["F", "1e", 0.5, 0.5, 0], ["F", "2i", 0.1492, 0.1892, 0.3189], ["F", "2i", 0.1489, 0.6774, 0.3251], ["F", "2i", 0.3916, 0.8006, 0.6883]], "relaxed_in": "r²SCAN+U (U = 3 eV on Cu)", "starting_structure": "a calculated one from the Alexandria database"}, "ground_state": {"method": "r²SCAN+U", "program": "dft", "energy_above_hull_meV_per_atom": 21, "magnetic_order": "antiferromagnetic"}, "notes_on_the_results": {"notes": ["Without a U, this fit gave KCuF₃ five times its measured temperature, so with spins on Cu none of the figures below is given as a value.", "They are fitted to E = −Σ J e·e over pairs of unit vectors, so a positive J favours parallel spins. There are 16 couplings, out to 6.0 Å, which take in those of longer bonds. Of the couplings, 7 are too small to tell from none, and taken as none. The fit misses the energies by 0.73 meV per spin, where those energies span 36 meV per spin. So large a misfit could hide weak couplings that matter, so the results are rough. The spins are Ag 1.0 and Cu 1.0 μB, by the orders' net moments. Divalent silver is like divalent copper, for which KCuF₃ came out over four times too warm, and it has hardly been tested here.", "The chief couplings in meV, each with the first atom's number of such neighbours and how their spins lie: Cu–Cu −14.5 (1 at 3.96 Å, opposed), −4.6 (1 at 4.07 Å, parallel), +1.2 (1 at 4.22 Å, opposed); Ag–Cu −7.8 (2 at 4.17 Å, opposed), +4.1 (2 at 4.28 Å, parallel), +2.0 (2 at 4.28 Å, parallel), +1.5 (2 at 5.89 Å, parallel); Ag–Ag −1.3 (2 at 5.85 Å, opposed), −21.1 (2 at 5.93 Å, opposed).", "All of one atom's couplings add up to: Ag +75.5, Cu +24.1 meV. In such a sum each counts as positive where it favours this order. In the model, parallel spins lie 34 meV per spin above this order, with the structure held.", "This order isn't quite stable in the model, but cooling it in UppASD finds nothing that is lower by a thousandth of its energy.", "In a classical Monte Carlo (UppASD) it orders at 113 K, against 213 K in mean field. The Curie–Weiss temperature is −105 K for these classical spins.", "Since this order isn't stable in the model, it has no magnons.", "The remaining notes are on the crystal's structure and ground state.", "The crystal's relaxation began in space group P-3m1 with 15 atoms in the primitive cell, and didn't keep that symmetry.", "The crystal has moments on Ag, which has no U, and in our tests on such compounds the gap in r²SCAN+U was typically a third of HSE06's."]}, "run_times": {"this_property": ["r²SCAN+U single point, 24 runs (spin-polarised): from 31 s (60 atoms, 3×3×3 k-mesh) to 2.5 min (60 atoms, 24 k-points) on 16 vCPUs, summing to 22 min.", "UppASD, classical Heisenberg Monte Carlo temperature scan with the model's ground state (6 spins and 26 couplings per cell, supercells of some thousands of spins): 18 s on 16 vCPUs (AMD EPYC).", "Together these used 6.0 vCPU-hours."]}}